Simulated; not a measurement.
{"formula": "RbPd2S3", "space_group": "R-3m", "property": "Bader charges", "method": {"name": "r²SCAN, with Bader's analysis of the density", "program": "our DFT code", "known_error": "In our tests on over 100 crystals, our DFT code's and VASP's mean charges of an element differed by 0.01 e in the median, and by about 0.3 e at most, in perchlorates, where our DFT code's match a calculation with all the electrons."}, "notes": ["Sites are numbered by element in the order of the structure's list, and are given only where an element's atoms differ by 0.05 e or more.", "A Bader charge is not an oxidation state: in a salt it's usually smaller, and in an alloy it also counts how the atoms share the space.", "Our own script averages the atoms' charges, and gives any maximum of the density on a bond between two like atoms of a non-metal or metalloid to those atoms.", "The remaining notes are on the crystal's structure and ground state.", "The gap in r²SCAN is typically 20 to 30% too narrow, by our tests."], "values": {"mean_charges_e": {"Rb": 0.83, "Pd": 0.38, "S": -0.53}, "charges_of_unlike_sites_e": {"Pd1": 0.58, "Pd2": 0.32}, "mean_basin_volumes_Å3": {"Rb": 28.9, "Pd": 17.5, "S": 26.5}}, "structure": {"cell": {"a": 7.005, "c": 20.395}, "sites": [["Rb", "6c", 0, 0, 0.1942], ["Pd", "3a", 0, 0, 0], ["Pd", "9e", 0.5, 0, 0], ["S", "18h", 0.1633, 0.8367, 0.6068]], "relaxed_in": "r²SCAN", "starting_structure": "a calculated one from the Alexandria database"}, "ground_state": {"method": "r²SCAN", "program": "our DFT code", "energy_above_hull_meV_per_atom": 0, "magnetic_order": "none"}, "run_times": {"this_property": ["Our DFT code, r²SCAN single point with Bader charges (12 atoms, 162 k-points): 35 s on 4 vCPUs (Intel Xeon)."]}}